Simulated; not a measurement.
{"formula": "C13H12O5", "space_group": "P2_1", "property": "band gap", "method": {"name": "HSE06, without phonons or spin–orbit coupling, but for the values that name the coupling", "program": "dft", "known_error": "In our tests on crystals of molecules or rare-gas atoms, HSE06's gap was 2 to 4.6 eV narrower than our G₀W₀'s and 3.8 narrower than one measured band gap, though 0.3 above one edge of absorption."}, "notes": ["Coordinates of k are in the reciprocal axes of the conventional cell."], "values": {"band_gap_eV": 4.63, "gap_type": "direct", "valence_top_at": "zone-boundary point k = (0.5, 0, 0)", "conduction_bottom_at": "zone-boundary point k = (0.5, 0, 0)", "least_direct_gap_eV": 4.63, "band_gap_with_spin_orbit_eV": 4.63}, "structure": {"cell": {"a": 6.799, "b": 7.984, "c": 10.517, "beta": 102.34}, "sites": [["C", "2a", 0.0229, 0.0048, 0.3151], ["C", "2a", 0.0715, 0.7804, 0.0265], ["C", "2a", 0.0934, 0.8634, 0.1441], ["C", "2a", 0.0771, 0.6024, 0.5955], ["C", "2a", 0.0681, 0.422, 0.8048], ["C", "2a", 0.1251, 0.2583, 0.0427], ["C", "2a", 0.1833, 0.0126, 0.7626], ["C", "2a", 0.2042, 0.7397, 0.6742], ["C", "2a", 0.2249, 0.9915, 0.326], ["C", "2a", 0.2127, 0.5, 0.5276], ["C", "2a", 0.2649, 0.3955, 0.875], ["C", "2a", 0.2901, 0.3141, 0.9939], ["C", "2a", 0.3768, 0.5086, 0.3524], ["H", "2a", 0.0374, 0.1634, 0.4789], ["H", "2a", 0.073, 0.0534, 0.8171], ["H", "2a", 0.2, 0.7356, 0.9905], ["H", "2a", 0.152, 0.1971, 0.1366], ["H", "2a", 0.3212, 0.9719, 0.8281], ["H", "2a", 0.2145, 0.1128, 0.6996], ["H", "2a", 0.2903, 0.4066, 0.2987], ["H", "2a", 0.3509, 0.0416, 0.3955], ["H", "2a", 0.3931, 0.4372, 0.8375], ["H", "2a", 0.4112, 0.6045, 0.2873], ["H", "2a", 0.4398, 0.2915, 0.0518], ["H", "2a", 0.4865, 0.9575, 0.5871], ["O", "2a", 0.0919, 0.8745, 0.682], ["O", "2a", 0.2725, 0.9045, 0.2249], ["O", "2a", 0.2579, 0.5914, 0.4316], ["O", "2a", 0.2731, 0.3596, 0.5557], ["O", "2a", 0.38, 0.724, 0.726]], "relaxed_in": "r²SCAN+rVV10", "starting_structure": "a measured one from the Crystallography Open Database"}, "ground_state": {"method": "r²SCAN+rVV10", "program": "dft", "energy_above_hull_meV_per_atom": 240, "band_gap_eV": 3.85, "magnetic_order": "none"}, "notes_on_the_results": {"notes": ["The valence bands are as high at Γ, to within 0.01 eV.", "Spin–orbit coupling doesn't change the gap in r²SCAN on this structure, and so is taken not to change HSE06's.", "The remaining notes are on the crystal's structure and ground state.", "Its volume ends 6% smaller than in the measured structure from which it began. The calculation leaves out thermal and zero-point expansion."]}, "run_times": {"this_property": ["HSE06 single point with band energies (60 atoms, 12 k-points, bands at 6 k-points): 25 s on 16 vCPUs (AMD EPYC).", "r²SCAN single point, 2 runs (60 atoms): 8 s (24 k-points) and 14 s (72 k-points) on 16 vCPUs (AMD EPYC).", "r²SCAN single point with band energies, 3 runs (60 atoms, 24 k-points): from 14 s (bands at 10 k-points) to 37 s (bands at 22 k-points) on 16 vCPUs, summing to 71 s.", "r²SCAN+SOC single point with band energies (60 atoms, 24 k-points, with a search for the band edges over many further k-points): 2.1 min on 16 vCPUs (AMD EPYC).", "Together these used 65 vCPU-minutes.", "Of these, the runs added for a study of the band edges with spin–orbit coupling (methods run: r²SCAN, r²SCAN+SOC) used 58 vCPU-minutes.", "A calculation may also rest on runs that weren't added for it."]}}